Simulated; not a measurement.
{"formula": "Fe2InO4", "space_group": "C2/m", "property": "pair of antisites", "of": {"defect": "Fe and In on each other's sites", "charge": 0}, "method": {"name": "r²SCAN+U (U = 2.5 eV on Fe) supercell, relaxed in a fixed cell", "program": "dft", "known_error": "It wasn't checked against measurement; in our tests larger cells changed it by up to 0.52 eV, and may change it by more where the two atoms aren't neighbours or leave their sites."}, "notes": ["The remaining notes are on the crystal's structure and ground state.", "r²SCAN+U can choose the wrong magnetic order, or give one to a crystal that really has none.", "With a U, an order of the d orbitals can distort a crystal far more than it really does."], "caution": "Some of these results are doubtful; see the notes after them.", "values": {"energy_to_exchange_two_nearby_atoms_eV": null}, "structure": {"cell": {"a": 5.824, "b": 3.383, "c": 8.745, "beta": 101.99}, "sites": [["Fe", "4i", 0.2153, 0, 0.6455], ["In", "2a", 0, 0, 0], ["O", "4i", 0.1306, 0, 0.3872], ["O", "4i", 0.2961, 0, 0.8783]], "relaxed_in": "r²SCAN+U (U = 2.5 eV on Fe)", "starting_structure": "a calculated one from the Materials Project"}, "ground_state": {"method": "r²SCAN+U", "program": "dft", "energy_above_hull_meV_per_atom": 49, "magnetic_order": "antiferromagnetic"}, "notes_on_the_results": {"notes": ["Those differ slightly, which adds to the error of any difference between the runs, and can by itself fail a check.", "Another defect let the crystal relax to a form that is 30 meV per atom lower, so the crystal is unstable at 0 K, and these numbers are for the undistorted form.", "Its energy isn't settled. The supercell's run with both atoms back on their own sites didn't finish, so it isn't known how much the crystal itself gains by distorting. In a supercell of 84 atoms that repeats every 10.1 Å, the calculation gave −1.65 eV for the exchange of Fe–In (3.62 Å). The cell's net moment changed by 2.00 μB. A lone swap's energy in this crystal may be very different, so nothing here counts as a value. A learned potential (PET-OMat) finds the crystal itself ready to distort, which may be its own error, so DFT started from the undistorted crystal. Other minima weren't looked for, and one may be lower.", "The remaining notes are on the crystal's structure and ground state.", "The crystal's relaxation began in space group R-3m with 7 atoms in the primitive cell, and didn't keep that symmetry.", "The lowest calculated mixture of competing phases rests on the fitted energy of Fe, with which that metal's compounds are usually off by 0.1 eV for each of its atoms, and seldom by over 0.3. Alloys and other metal-rich compounds of Fe are left out in r²SCAN+U, and one of them might lower the mixture.", "The crystal comes out as a metal with its U, which suits insulators: a U favours moments, and an order of charges or orbitals that would open a gap can be missed."]}, "run_times": {"this_property": ["The learned potential PET-OMat, relaxations of a supercell with an antisite pair (84 atoms, 2 defect positions): 19 s on 16 vCPUs (AMD EPYC).", "r²SCAN+U relaxation in a fixed cell, 2 runs (84 atoms, 16 k-points, spin-polarised): 18 min (16 steps) and 41 min (23 steps) on 16 vCPUs (AMD EPYC).", "r²SCAN+U single point, with its SCF unconverged, 2 runs (84 atoms, 16 k-points, spin-polarised): 21 to 38 min each on 16 vCPUs (AMD EPYC).", "r²SCAN+U single point, 2 runs (84 atoms, 16 k-points, spin-polarised): 23 to 51 min each on 32 vCPUs.", "r²SCAN+U single point, 3 runs (spin-polarised): from 19 s (14 atoms, 96 k-points) to 1.8 h (84 atoms, 144 k-points) on 16 vCPUs (AMD EPYC), summing to 1.8 h.", "r²SCAN+U relaxation in a fixed cell, with its SCF unconverged (84 atoms, 16 k-points, spin-polarised): 34 min on 16 vCPUs (AMD EPYC).", "r²SCAN+U relaxation in a fixed cell, unfinished (84 atoms, 16 k-points, spin-polarised): 6.3 h on 32 vCPUs (AMD EPYC).", "Together these used 309 vCPU-hours.", "Its runs, timed or not, include those on the perfect crystal."]}}